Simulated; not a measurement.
{"formula": "DyCu3S3", "space_group": "R-3", "property": "Bader charges", "method": {"name": "r²SCAN, with Bader's analysis of the density", "program": "our DFT code", "known_error": "In our tests on ten compounds of lanthanides with 4f in the core, our DFT code's charge on the lanthanide was 0.03 to 0.08 e higher than VASP's, and no other element's differed by more."}, "notes": ["A Bader charge is not an oxidation state: in a salt it's usually smaller, and in an alloy it also counts how the atoms share the space.", "Our own script averages the atoms' charges, and gives any maximum of the density on a bond between two like atoms of a non-metal or metalloid to those atoms.", "The remaining notes are on the crystal's structure and ground state.", "Dy is calculated as trivalent, with its 4f electrons held in the core, so their moment and levels are left out. Its PAW file is pslibrary's, regenerated with an added f projector that was set by agreement with VASP.", "r²SCAN puts Cu's and Ag's filled d levels too high, so such a compound's gap is typically 0.6 to 1.1 eV too narrow, and can close."], "values": {"mean_charges_e": {"Dy": 1.86, "Cu": 0.48, "S": -1.1}, "mean_basin_volumes_Å3": {"Dy": 15.1, "Cu": 12.7, "S": 22.8}}, "structure": {"cell": {"a": 6.654, "c": 19.056}, "sites": [["Dy", "6c", 0, 0, 0.1665], ["Cu", "18f", 0.0005, 0.339, 0.6231], ["S", "18f", 0.0009, 0.3332, 0.4159]], "relaxed_in": "r²SCAN", "starting_structure": "a calculated one from the Materials Project"}, "ground_state": {"method": "r²SCAN", "program": "our DFT code", "energy_above_hull_meV_per_atom": 0, "magnetic_order_without_4f_moments": "none"}, "notes_on_the_results": {"notes": ["The remaining notes are on the crystal's structure and ground state.", "An estimate puts this formula's other structure higher. It rests on a stored DFT result in VASP's r²SCAN, shifted by a fit to the scale of our DFT code's r²SCAN. Only the shift depends on a structure that a learned potential relaxed."]}, "run_times": {"this_property": ["Our DFT code, r²SCAN single point with Bader charges (14 atoms, 196 k-points): 53 s on 4 vCPUs (Intel Xeon)."]}}